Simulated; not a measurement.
{"formula": "TiVIr2", "space_group": "Cmcm", "property": "orbital make-up of the electronic states", "method": {"name": "r²SCAN, with Löwdin's projections of the states", "program": "our DFT code", "known_error": "In our tests on 61 crystals, our DFT code and VASP agreed within 0.05 eV on a centre and 1 point on a share nine times in ten, but another choice of orbitals often changes a share by 10 to 60% of itself, and typically moves a centre by 0.1 eV, or by 0.3 for an early metal's d and 0.7 for a metal's p."}, "notes": ["Our DFT code projects the states on free atoms' orbitals, made orthogonal by Löwdin's method, and our own script averages over energy, so counts and shares are approximate.", "A shell's centre is the mean energy of the middle 80% of its filled states, over all its element's atoms, and its marks are the means around their 10% and 90% points. Its count includes its share of the bonds, so a formally empty shell has one too.", "Energies are from the Fermi level, and states are counted down to −12 eV, or −17 for Ti 3d and V 3d. A shell may have gaps between its marks, so its centre is a mean and needn't be a level. Weight in a distant band can pull a mark far out, and the centre too.", "Densities of states are of both spins, and are converged to about 5%, except beside narrow peaks and in dips. Those at the Fermi level are averaged over about 0.1 eV, so beside a steep edge they take in its tail.", "The rest of the states lies in shells that aren't named, such as most elements' outer s, or in no orbital, as between the atoms. Most metals' empty p shells aren't projected on, so their neighbours' counts and shares take in part of that weight.", "These states are calculated without spin–orbit coupling, which would split Ir 5d.", "The remaining notes are on the crystal's structure and ground state.", "A non-collinear magnetic order, of which none was calculated, may be lower.", "r²SCAN can give a metal moments that are too large, or that the real one lacks, and can choose the wrong order."], "caution": "The crystal's structure or ground state is in some doubt; see the notes after the results.", "structure": {"cell": {"a": 6.966, "b": 7.953, "c": 4.136}, "sites": [["Ti", "4c", 0, 0.1527, 0.25], ["V", "4c", 0, 0.5933, 0.25], ["Ir", "8g", 0.2254, 0.8763, 0.25]], "relaxed_in": "r²SCAN", "starting_structure": "a calculated one, made by putting other elements into a structure from the Materials Project or the Crystallography Open Database and relaxing it with the learned potential PET-OMat"}, "values": {"filled_shells": {"Ti 3d": {"electrons_per_atom": 2.8, "centre_eV": -2.81, "lower_mark_eV": -5.3, "upper_mark_eV": -0.5}, "V 3d": {"electrons_per_atom": 3.9, "centre_eV": -1.95, "lower_mark_eV": -4.8, "upper_mark_eV": -0.3}, "Ir 5d": {"electrons_per_atom": 7.9, "centre_eV": -3.38, "lower_mark_eV": -5.2, "upper_mark_eV": -1.3}}, "states_at_the_fermi_level_per_eV_per_atom": 0.55, "mean_states_per_eV_per_atom_in_ranges_from_the_fermi_level": {"−1.5 to 0 eV": 0.88, "−0.3 to 0 eV": 0.8, "0 to 0.3 eV": 0.34, "0 to 1.5 eV": 0.77}, "shares_at_the_fermi_level_percent": {"V 3d": 45, "Ir 5d": 20, "Ti 3d": 17, "the rest": 18}, "states_at_the_fermi_level_per_eV_per_atom_of_its_element": {"Ti 3d": 0.37, "V 3d": 0.98, "Ir 5d": 0.22}}, "ground_state": {"method": "r²SCAN", "program": "our DFT code", "energy_above_hull_meV_per_atom": 0, "magnetic_order": "antiferromagnetic"}, "notes_on_the_results": {"notes": ["Within 1.5 eV of the Fermi level the density of states, per eV and atom and averaged over about 0.1 eV, is highest (1.65) at the upper end of that range. Within 1.5 eV of the Fermi level it is lowest (0.16) at +0.40 eV.", "The remaining notes are on the crystal's structure and ground state.", "In its magnetic order, a distortion strains the crystal by up to 0.5% and shifts atoms by up to 0.02 Å, which is averaged out in the structure that is given."]}, "run_times": {"this_property": ["Our DFT code, r²SCAN single point with density of states (16 atoms, 245 k-points, 1,352-point k-mesh for the density of states, spin-polarised): 2.0 min on 16 vCPUs (AMD EPYC)."]}}